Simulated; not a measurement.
{"formula": "Sr2Zn2SnSi", "space_group": "P-6m2", "property": "electric field gradients and quadrupole couplings", "method": {"name": "r²SCAN", "program": "dft", "known_error": "In our tests on 74 crystals, 83 quadrupole couplings of various elements lay typically 10% from the measured ones, and within 25% four times in five, though small ones can be far off."}, "notes": ["The gradients are for atoms at rest. Vzz is the tensor's principal value of largest size. A coupling is the size of eQVzz/h, for the isotope's tabulated quadrupole moment Q (Stone, IAEA, INDC(NDS)-0833, 2021). A site's number counts its element's sites in the structure's order.", "Spin–orbit coupling is left out, which can move the gradients at and beside Sn. In our tests it moved some heavy elements' by next to nothing, and Bi's in Bi₂Se₃ by over half."], "caution": "Some of these results are doubtful; see the notes after them.", "values": {"sites": {"Sr": {"Vzz_1e21_V_per_m2": -0.58, "asymmetry": 0.0, "isotope": "87Sr", "quadrupole_coupling_size_MHz": 4.31, "highest_NQR_line_MHz": 0.718}, "Zn1": {"Vzz_1e21_V_per_m2": 9.99, "asymmetry": 0.0, "Vzz_axis": "along c", "isotope": "67Zn", "quadrupole_coupling_size_MHz": 29.5, "highest_NQR_line_MHz": 8.84}, "Zn2": {"Vzz_1e21_V_per_m2": 10.8, "asymmetry": 0.0, "Vzz_axis": "along c", "isotope": "67Zn", "quadrupole_coupling_size_MHz": 32.0, "highest_NQR_line_MHz": 9.59}, "Sn": {"Vzz_1e21_V_per_m2": null}, "Si": {"Vzz_1e21_V_per_m2": -1.8, "asymmetry": 0.0}}}, "structure": {"cell": {"a": 4.448, "c": 9.147}, "sites": [["Sr", "2g", 0, 0, 0.2403], ["Zn", "1c", "1/3", "2/3", 0], ["Zn", "1f", "2/3", "1/3", 0.5], ["Sn", "1d", "1/3", "2/3", 0.5], ["Si", "1e", "2/3", "1/3", 0]], "relaxed_in": "r²SCAN", "starting_structure": "a calculated one from the Open Quantum Materials Database"}, "ground_state": {"method": "r²SCAN", "program": "dft", "energy_above_hull_meV_per_atom": 30, "magnetic_order": "none"}, "notes_on_the_results": {"notes": ["In 10²¹ V/m², Vzz comes out as +0.21 (asymmetry 0.00) at Sn. That isn't given as a value, since it changes much with the k-points.", "At Sr and Si, a coarser mesh of k-points may change the gradient by up to a quarter, or by 0.04 × 10²¹ V/m² where it is small."]}, "run_times": {"this_property": ["r²SCAN single point with electric field gradients, 2 runs (6 atoms): 19 s (1,372 k-points) and 29 s (2,916 k-points) on 4 vCPUs (AMD EPYC)."]}}